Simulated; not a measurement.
{"material": "P4₂/mnm CrO₂(100) on I4₁md TaP(001)", "family": "joints between two conductors", "design": {"substrate": "TaP", "film": "CrO2", "fit": 1}, "method": "One abrupt interface between two stoichiometric slabs in vacuum, at 0 K, with the film strained to the substrate. Indices are on the axes of each space group's standard setting. Each crystal was relaxed beforehand in r²SCAN+rVV10 in VASP. The learned potential PET-MAD ranked its faces and endings, and with D3 chose the arrangement, and but for magnetic metals and some other magnets set the film's thinning and inner displacements and each slab's far face, which DFT holds as they are. On earlier builds of our DFT code (PAW, 480 eV, dipole correction), r²SCAN+rVV10 first relaxed up to 6 Å on each side of the interface, and the same atoms of each slab alone, for up to three pairs of endings. The reported pair is the one that then had the highest work of separation less the cost of its two cuts, which is the potential's less what the bare slabs gain in DFT. The (001) of TaP is cut with its metal outermost. Wherever its bare slab's outer plane isn't yet wholly of P, the method starts that slab again with its outer bilayer slid and turned over, so that each Ta lies over an atom of P in the next bilayer, and each P over one of Ta. The film is then joined to the substrate again. PET-MAD, with D3, tries 48 placings of the two relaxed slabs as rigid bodies, and r²SCAN+rVV10 relaxes the best. That cell ends 1.19 J/m² above the first, so the first is reported. In the reported joined cell, TaP's outer plane is still wholly of Ta. The other bare slab is the search's own, and may not be its lowest.", "check_against_measurements": {"summary": "The works were compared with published values for 30 pairs. The 6 pairs of solid elements, whose values rest on estimated surface energies, were 0.27 J/m² off (root mean square), but the 24 of a metal on a carbide, nitride or boride, mostly measured as liquid drops and then raised by 28% (the median by which the solid metals' calculated surface energies exceed their liquids' measured surface tensions), were 1.3 J/m² too high on average, and their differences hardly beat predicting none (1.15 against 1.26 J/m²). The work functions of 41 faces, nearly all of elements, were 0.31 eV off, and 0.11 eV too low on average. Works between other compounds, and the distance, are unchecked. About a fifth of the library was added after this comparison: most of its magnets, ordered alloys and semimetals, every crystal of over 24 atoms, and those with Pr, Nd or a noble gas.", "properties": {"work of separation": {"bar": "missed, with an error in a change of 1.18 J/m², against a bar of 0.45 and 1.44 for predicting no change", "least_change_taken_as_resolved": "1.45 J/m²"}, "contact potential": {"bar": "missed, with an error in a change of 0.41 eV, against a bar of 0.30 and 0.82 for predicting no change", "least_change_taken_as_resolved": "0.45 eV"}}}, "warnings": ["r²SCAN often makes a magnetic metal's moments too large, as it may CrO₂'s.", "Nothing tests how far the two crystals would react in time, or whether this interface could be grown. Other faces, endings or oxygen contents can give very different values."], "caution": "Some of these results are doubtful; see the notes after them.", "substrate": {"formula": "TaP", "space_group": "I4_1md", "lattice_lengths_A": [3.318, 3.318, 11.35], "face": "(001)", "cells_in_the_ending": 1, "outer_planes_before_relaxing": "Ta, P at 0.9 Å, Ta at 2.8 Å", "on_the_relaxed_bare_face": "each element's outermost atom lies at a depth of 0.0 Å for P and 0.9 Å for Ta", "bare_work_function_eV": 4.42}, "film": {"formula": "CrO2", "space_group": "P4_2/mnm", "lattice_lengths_A": [4.406, 4.406, 2.914], "face": "(100)", "cells_in_the_ending": 1, "outer_planes_before_relaxing": "O, Cr at 0.9 Å, O at 1.7 Å, O at 2.2 Å", "on_the_relaxed_bare_face": "each element's outermost atom lies at a depth of 0.0 Å for O and 0.9 Å for Cr", "note": "The lattice lengths are the unstrained crystal's, and the bare levels the strained film's.", "bare_work_function_eV": 6.45}, "fit": "5 cells of CrO₂(100) on 6 of TaP(001), with [012] along [2-10], in 66.0 Å² and 150 atoms; the film is strained by +1.8% and +1.0% in the plane and −1.6% along its normal", "values": {"work_of_separation_J_per_m2": 2.88, "shortest_distance_across_A": 1.94, "contact_potential_eV": 2.03}, "standard_errors": {}, "definitions": {"work_of_separation_J_per_m2": "The energy to part the interface into two relaxed slabs, with the film still strained.", "shortest_distance_across_A": "The shortest distance between an atom of the substrate and one of the film.", "contact_potential_eV": "The film's work function less the substrate's, on the bare faces that join."}, "search": ["the learned potential PET-MAD, with D3's dispersion, relaxed 32 placings, and has a work of separation of 3.16 J/m² for this one, against its own bare slabs", "TaP ends, before relaxing and in one cell of its face, in Ta, P at 0.9 Å, Ta at 2.8 Å", "CrO₂ ends, before relaxing and in one cell of its face, in O, Cr at 0.9 Å, O at 1.7 Å, O at 2.2 Å", "the potential has no spin, and was given V in place of Cr", "in the search, magnetic CrO₂ kept its bulk's structure throughout"], "other_endings": [], "bonding": "shortest distance across 1.94 Å (O–Ta, the film's atom first); contacts within 1.17 times their covalent radii and 0.7 Å of both atoms' shortest: O–Ta 13.6 per nm² at 1.94–2.36 Å", "magnetism": ["bulk CrO₂ is ferromagnetic, with 2.3 µB on Cr and 2.0 µB for each formula unit, which came lowest from 7 collinear starts in VASP's r²SCAN before it was relaxed, by 91 meV for each magnetic atom; longer and non-collinear orders weren't tried, and the real crystal's may differ", "in our DFT code, by Hirshfeld's partition and not in VASP's spheres, its magnetic atoms nearest the interface have 2.0 to 2.6 µB on Cr, against 2.0 µB on Cr at the bare face; inside the slab they have 2.2 µB on Cr", "with spins started as in the bulk, the joined cell has 66.2 µB, and its parts 60.0"], "moments_of_the_structures_atoms_bohr_magnetons": [0.0, 0.0, 0.0, 0.0, 0.0, 0.0, 0.0, -0.0, 0.01, -0.2, 0.0, -0.0, 0.0, 0.0, 0.0, 0.0, 0.0, -0.0, 0.01, 0.03, 0.0, 0.0, 0.0, 0.0, 0.0, 0.0, 0.0, 0.0, 0.01, 0.03, 0.0, 0.0, 0.0, 0.0, 0.0, 0.0, 0.0, 0.01, 0.02, 0.4, 0.0, 0.0, 0.0, 0.0, 0.0, 0.0, 0.0, 0.0, 0.01, 0.03, 0.0, 0.0, 0.0, 0.0, 0.0, 0.0, 0.0, 0.02, -0.0, 0.21, -0.32, 2.31, -0.03, -0.04, 2.14, -0.07, -0.06, 2.17, -0.05, -0.04, 2.18, -0.02, -0.02, 2.34, 0.03, 0.03, 2.47, 0.04, -0.32, 2.31, -0.03, -0.04, 2.15, -0.07, -0.06, 2.17, -0.05, -0.04, 2.2, -0.01, -0.04, 2.46, 0.06, 0.06, 2.65, 0.05, -0.32, 2.31, -0.03, -0.04, 2.14, -0.07, -0.06, 2.16, -0.05, -0.04, 2.22, -0.02, -0.03, 2.26, 0.05, 0.04, 2.3, 0.08, -0.32, 2.31, -0.03, -0.04, 2.14, -0.06, -0.06, 2.17, -0.05, -0.04, 2.18, -0.02, -0.03, 2.35, 0.08, 0.06, 2.55, 0.02, -0.32, 2.31, -0.03, -0.04, 2.15, -0.07, -0.06, 2.17, -0.03, -0.04, 2.29, -0.02, 0.07, 2.39, 0.04, 0.04, 2.03, 0.08], "structure": {"cell_A": [[3.318, 6.635, 0.0], [-6.635, 6.635, 0.0], [0.0, 0.0, 40.32]], "symbols": "P Ta P Ta P Ta P Ta P Ta P Ta P Ta P Ta P Ta P Ta P Ta P Ta P Ta P Ta P Ta P Ta P Ta P Ta P Ta P Ta P Ta P Ta P Ta P Ta P Ta P Ta P Ta P Ta P Ta P Ta O Cr O O Cr O O Cr O O Cr O O Cr O O Cr O O Cr O O Cr O O Cr O O Cr O O Cr O O Cr O O Cr O O Cr O O Cr O O Cr O O Cr O O Cr O O Cr O O Cr O O Cr O O Cr O O Cr O O Cr O O Cr O O Cr O O Cr O O Cr O O Cr O O Cr O", "substrate_atoms": 60, "positions_from_the_learned_potential_A": [[-1.66, 4.96, 6.92], [0.01, 9.94, 7.84], [-3.32, 4.97, 9.78], [-1.66, 3.31, 10.75], [-3.32, 3.32, 12.62], [-1.66, 4.98, 13.56], [-1.67, 3.33, 15.45], [-3.35, 5.0, 16.37], [-1.67, 5.12, 18.23], [0.18, 6.57, 19.16], [-1.66, 8.28, 6.92], [-3.31, 6.62, 7.84], [-3.32, 8.28, 9.78], [-1.66, 6.63, 10.75], [-3.32, 6.64, 12.62], [-1.66, 8.29, 13.56], [-1.66, 6.64, 15.45], [-3.32, 8.28, 16.41], [-1.61, 8.24, 18.29], [-3.32, 3.38, 19.04], [-1.66, 11.6, 6.92], [-3.31, 9.94, 7.84], [-3.32, 11.6, 9.78], [-1.66, 9.94, 10.75], [-3.32, 9.95, 12.62], [-4.98, 4.98, 13.56], [-1.67, 9.94, 15.46], [-3.31, 11.6, 16.37], [-1.7, 11.63, 18.33], [-3.28, 6.71, 19.26], [-4.97, 8.28, 6.92], [-3.31, 13.26, 7.84], [0.0, 1.65, 9.78], [-4.98, 6.63, 10.75], [-6.64, 6.64, 12.62], [-4.98, 8.29, 13.56], [-4.99, 6.64, 15.45], [-0.02, 1.67, 16.38], [-5.05, 8.29, 18.29], [-3.35, 9.81, 19.2], [1.66, 4.96, 6.92], [0.01, 3.3, 7.84], [0.0, 4.97, 9.78], [-4.98, 9.94, 10.75], [0.0, 3.32, 12.62], [1.66, 4.98, 13.56], [-4.97, 9.94, 15.45], [-0.0, 4.98, 16.36], [1.67, 4.85, 18.22], [3.24, 6.64, 19.11], [1.66, 8.28, 6.92], [0.01, 6.62, 7.84], [0.0, 8.28, 9.78], [1.66, 6.63, 10.75], [0.0, 6.64, 12.62], [-1.66, 1.66, 13.56], [1.66, 6.63, 15.45], [0.01, 8.3, 16.38], [-1.63, 1.74, 18.28], [-0.11, 3.44, 19.28], [-3.51, 5.6, 33.4], [-5.23, 5.72, 32.54], [-4.29, 7.17, 31.68], [-1.31, 11.15, 31.23], [-2.9, 4.39, 30.37], [-5.83, 6.93, 29.51], [-3.51, 5.6, 29.06], [-5.23, 5.72, 28.2], [-4.29, 7.17, 27.35], [-1.31, 11.15, 26.89], [-2.9, 4.39, 26.03], [-5.83, 6.93, 25.18], [-3.51, 5.6, 24.72], [-5.23, 5.72, 23.86], [-4.29, 7.17, 23.01], [-1.31, 11.15, 22.55], [-2.9, 4.39, 21.7], [-5.83, 6.93, 20.84], [1.14, 2.94, 33.4], [-0.58, 3.07, 32.54], [0.35, 4.52, 31.68], [0.02, 1.86, 31.23], [-4.9, 8.38, 30.37], [-1.18, 4.27, 29.51], [1.14, 2.94, 29.06], [-0.58, 3.07, 28.2], [0.35, 4.52, 27.35], [0.02, 1.86, 26.89], [-4.9, 8.38, 26.03], [-1.18, 4.27, 25.18], [1.14, 2.94, 24.72], [-0.58, 3.07, 23.86], [0.35, 4.52, 23.01], [0.02, 1.86, 22.55], [-4.9, 8.38, 21.7], [-1.18, 4.27, 20.84], [-0.85, 6.93, 33.4], [-2.57, 7.05, 32.54], [-1.64, 8.5, 31.68], [-1.97, 5.84, 31.23], [-0.25, 5.72, 30.37], [-3.18, 8.25, 29.51], [-0.85, 6.93, 29.06], [-2.57, 7.05, 28.2], [-1.64, 8.5, 27.35], [-1.97, 5.84, 26.89], [-0.25, 5.72, 26.03], [-3.18, 8.25, 25.18], [-0.85, 6.93, 24.72], [-2.57, 7.05, 23.86], [-1.64, 8.5, 23.01], [-1.97, 5.84, 22.55], [-0.25, 5.72, 21.7], [-3.18, 8.25, 20.84], [-2.84, 10.91, 33.4], [2.07, 4.39, 32.54], [-3.63, 12.48, 31.68], [-3.96, 9.82, 31.23], [-2.24, 9.7, 30.37], [1.47, 5.6, 29.51], [-2.84, 10.91, 29.06], [2.07, 4.39, 28.2], [-3.63, 12.48, 27.35], [-3.96, 9.82, 26.89], [-2.24, 9.7, 26.03], [1.47, 5.6, 25.18], [-2.84, 10.91, 24.72], [2.07, 4.39, 23.86], [-3.63, 12.48, 23.01], [-3.96, 9.82, 22.55], [-2.24, 9.7, 21.7], [1.47, 5.6, 20.84], [-1.52, 1.62, 33.4], [0.08, 8.38, 32.54], [-2.3, 3.19, 31.68], [0.68, 7.17, 31.23], [2.4, 7.05, 30.37], [-0.52, 9.58, 29.51], [-1.52, 1.62, 29.06], [0.08, 8.38, 28.2], [-2.3, 3.19, 27.35], [0.68, 7.17, 26.89], [2.4, 7.05, 26.03], [-0.52, 9.58, 25.18], [-1.52, 1.62, 24.72], [0.08, 8.38, 23.86], [-2.3, 3.19, 23.01], [0.68, 7.17, 22.55], [2.4, 7.05, 21.7], [-0.52, 9.58, 20.84]], "relaxed_positions_A": [[-1.66, 4.96, 6.92], [0.01, 9.94, 7.84], [-3.32, 4.97, 9.78], [-1.66, 3.31, 10.75], [-3.32, 3.32, 12.62], [-1.66, 4.98, 13.56], [-1.67, 3.33, 15.46], [-3.32, 4.99, 16.41], [-1.67, 5.14, 18.31], [0.2, 6.57, 19.35], [-1.66, 8.28, 6.92], [-3.31, 6.62, 7.84], [-3.32, 8.28, 9.78], [-1.66, 6.63, 10.75], [-3.32, 6.64, 12.62], [-1.66, 8.29, 13.56], [-1.66, 6.64, 15.45], [-3.31, 8.29, 16.45], [-1.58, 8.22, 18.33], [-3.22, 3.34, 19.22], [-1.66, 11.6, 6.92], [-3.31, 9.94, 7.84], [-3.32, 11.6, 9.78], [-1.66, 9.94, 10.75], [-3.32, 9.95, 12.62], [-4.98, 4.98, 13.56], [-1.65, 9.94, 15.46], [-3.31, 11.6, 16.39], [-1.67, 11.49, 18.32], [-3.48, 6.64, 19.38], [-4.97, 8.28, 6.92], [-3.31, 13.26, 7.84], [0.0, 1.65, 9.78], [-4.98, 6.63, 10.75], [-6.64, 6.64, 12.62], [-4.98, 8.29, 13.56], [-4.97, 6.63, 15.46], [-0.01, 1.65, 16.37], [-5.11, 8.28, 18.27], [-3.37, 9.82, 19.16], [1.66, 4.96, 6.92], [0.01, 3.3, 7.84], [0.0, 4.97, 9.78], [-4.98, 9.94, 10.75], [0.0, 3.32, 12.62], [1.66, 4.98, 13.56], [-4.97, 9.95, 15.45], [-0.01, 4.98, 16.41], [1.66, 4.89, 18.28], [3.32, 6.52, 19.3], [1.66, 8.28, 6.92], [0.01, 6.62, 7.84], [0.0, 8.28, 9.78], [1.66, 6.63, 10.75], [0.0, 6.64, 12.62], [-1.66, 1.66, 13.56], [1.66, 6.62, 15.45], [0.0, 8.29, 16.41], [-1.62, 1.66, 18.27], [-0.14, 3.44, 19.3], [-3.67, 5.33, 33.51], [-5.39, 5.45, 32.66], [-4.46, 6.9, 31.8], [-1.47, 10.88, 31.34], [-3.07, 4.12, 30.49], [-6.0, 6.65, 29.63], [-3.67, 5.33, 29.18], [-5.39, 5.45, 28.32], [-4.46, 6.9, 27.46], [-1.47, 10.88, 27.01], [-3.05, 4.11, 26.17], [-5.99, 6.66, 25.33], [-3.65, 5.33, 24.81], [-5.38, 5.48, 24.06], [-4.47, 6.96, 23.17], [-1.49, 10.99, 22.59], [-3.09, 4.09, 21.93], [-5.18, 6.59, 20.65], [0.97, 2.67, 33.51], [-0.75, 2.79, 32.66], [0.18, 4.24, 31.8], [-0.15, 1.59, 31.34], [-5.06, 8.1, 30.49], [-1.35, 4.0, 29.63], [0.97, 2.67, 29.18], [-0.75, 2.79, 28.32], [0.18, 4.24, 27.46], [-0.15, 1.59, 27.01], [-5.07, 8.11, 26.18], [-1.35, 3.99, 25.29], [0.98, 2.67, 24.78], [-0.71, 2.86, 23.96], [0.23, 4.28, 22.99], [-0.12, 1.72, 22.4], [-4.94, 8.13, 21.86], [-1.46, 3.68, 20.76], [-1.02, 6.65, 33.51], [-2.74, 6.77, 32.66], [-1.81, 8.22, 31.8], [-2.14, 5.57, 31.34], [-0.42, 5.45, 30.49], [-3.34, 7.98, 29.63], [-1.02, 6.65, 29.18], [-2.74, 6.77, 28.32], [-1.81, 8.22, 27.46], [-2.14, 5.57, 27.01], [-0.42, 5.44, 26.17], [-3.35, 8.0, 25.33], [-1.07, 6.65, 24.82], [-2.79, 6.83, 24.05], [-1.9, 8.27, 23.17], [-2.27, 5.73, 22.35], [-0.59, 5.38, 21.86], [-3.31, 8.31, 20.63], [-3.01, 10.63, 33.51], [1.9, 4.12, 32.66], [-3.8, 12.21, 31.8], [-4.13, 9.55, 31.34], [-2.41, 9.43, 30.49], [1.3, 5.33, 29.63], [-3.01, 10.63, 29.18], [1.9, 4.12, 28.32], [-3.8, 12.21, 27.46], [-4.13, 9.55, 27.01], [-2.4, 9.44, 26.19], [1.29, 5.32, 25.3], [-3.0, 10.65, 24.83], [1.92, 4.13, 24.03], [-3.78, 12.22, 23.05], [-4.15, 9.69, 22.53], [-2.36, 9.51, 21.96], [1.88, 6.61, 20.67], [-1.68, 1.34, 33.51], [-0.09, 8.1, 32.66], [-2.47, 2.92, 31.8], [0.52, 6.9, 31.34], [2.24, 6.77, 30.49], [-0.69, 9.31, 29.63], [-1.68, 1.34, 29.18], [-0.09, 8.1, 28.32], [-2.47, 2.92, 27.46], [0.52, 6.9, 27.01], [2.25, 6.74, 26.18], [-0.67, 9.32, 25.33], [-1.59, 1.14, 24.49], [-0.2, 8.13, 24.02], [-2.48, 2.9, 23.13], [0.22, 6.95, 22.5], [2.01, 7.03, 22.62], [-0.69, 9.37, 20.89]], "largest_force_eV_per_A": 0.074}, "notes_on_the_results": {"warnings": ["TaP has few states at its Fermi level, which its faces, strain or doping can therefore move, and it's calculated without spin–orbit coupling.", "The joined cell has rearranged, moving an atom of O in CrO₂ by 1.4 Å, and another search could end elsewhere.", "The crystals have begun to react or mix, and the values include that. These atoms have lost at least half of their shortest bonds to their own crystal, and are bonded to the other: 2 O of CrO₂ (from Cr to Ta).", "Alone, the slab of TaP has rearranged, moving an atom of Ta by 2.0 Å. Its bare levels are that slab's, and the work is measured against it.", "The new slab is one more start, and not a search of the face's reconstructions, and the second joined cell is one more placing. A lower joined cell would have a higher work, and could have another line-up and dipole. The comparison with measurements had each search's own bare slabs and joined cell, so it doesn't test a work that is found this way."]}, "run_times": ["structure search with the learned potential PET-MAD and D3 (150 atoms): 192 s on 16 vCPUs (Intel Xeon).", "r²SCAN+rVV10 relaxation of a slab in our DFT code, 5 runs (60 to 150 atoms): 92 to 2,151 s each on 16 vCPUs (Intel Xeon).", "r²SCAN+rVV10 single point of a slab in our DFT code (150 atoms): 701 s on 60 vCPUs (Intel Xeon).", "r²SCAN+rVV10 single point of a slab in our DFT code, 2 runs (60 to 90 atoms): 116 to 267 s each on 16 vCPUs (Intel Xeon).", "r²SCAN+rVV10 single point of a slab, with spin, in our DFT code, 2 runs (150 atoms): 470 to 512 s each on 32 vCPUs (AMD EPYC).", "r²SCAN+rVV10 single point of a slab in our DFT code, 2 runs (60 atoms): 79 to 82 s each on 16 vCPUs (AMD EPYC).", "r²SCAN+rVV10 single point of a slab, with spin, in our DFT code (90 atoms): 157 s on 16 vCPUs (AMD EPYC).", "r²SCAN+rVV10 relaxation of a slab in our DFT code (60 atoms): 178 s on 8 vCPUs (Intel Xeon).", "search of a film's placings with the learned potential PET-MAD and D3 (150 atoms): 74 s on 16 vCPUs (Intel Xeon).", "r²SCAN+rVV10 relaxation of a slab in our DFT code, 2 runs (150 atoms): 1,024 to 4,278 s each on 16 vCPUs (AMD EPYC, Intel Xeon)."]}